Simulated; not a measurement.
{"formula": "HgCr2S4", "space_group": "Fd-3m", "property": "the paramagnet's gap, local moments and mass enhancement, from its d electrons' repulsion", "method": {"name": "DFT+DMFT, starting from the crystal as relaxed in r²SCAN", "program": "w2dynamics 1.1.5; Quantum ESPRESSO 7.5; TRIQS 4.0.2", "settings": {"double_counting": "following", "kelvin": 600, "anion_u": true}, "run_in": "r²SCAN+DMFT at 600 K", "by_quantity": ["band gap: r²SCAN+DMFT at 600 K, paramagnetic"], "in_general": "Dynamical mean-field theory solves open d shells' density–density repulsion by quantum Monte Carlo, without magnetic order, spin–orbit coupling or correlations between atoms. It starts from DFT, with a fixed U lowering anions' p levels. U is from linear response (±0.5 eV), and J 70% of the atom's. Gaps are mostly within 1 eV of measurement (Fe₂O₃'s is nearly doubled), γ within about threefold. Some Mott insulators stay metallic. Its bands are r²SCAN's, or PBEsol's if that loop fails, lets a d count run away or loses a high spin. In our tests its gaps on r²SCAN's and PBEsol's bands differed by up to about 0.8 eV, either way. On r²SCAN's its γ was lower in 9 of 10 metals, typically by 15%, and so further below measurement in 8. On r²SCAN's bands over a third of the high-spin oxides of Mn, Fe and Co didn't settle, and so got no values. On PBEsol's, the fluoride MnF₂'s gap is 2 to 4 eV too narrow. Quantum ESPRESSO gives the bands and U. TRIQS gives the orbitals and lattice sums, and w2dynamics the Monte Carlo, which TRIQS repeats. Our own scripts run the loop, fit the self-energy, and derive gaps, masses and γ.", "caveats": ["A broad band may give none, though it holds many states. The gap is found from a self-energy that is continued from imaginary frequencies, so gaps that differ by under about 0.4 eV may differ only by noise.", "Hund's coupling, the double counting and the use of a U on anions were chosen here to suit measured gaps, masses and heat capacities, perhaps including this crystal's."]}, "notes": ["DFT+DMFT of the paramagnet at 600 K, by w2dynamics and TRIQS on Quantum ESPRESSO's r²SCAN bands without spin (with a GGA's pseudopotentials). The p levels are lowered by a fixed U, from linear response in other compounds: 3 eV on S. The d shells have U from linear response in PBEsol and J at 70% of the free atom's: 4.5 and 0.70 eV for Cr."], "structure": {"origin_choice": 2, "cell": {"a": 10.295}, "sites": [["Hg", "8a", 0.125, 0.125, 0.125], ["Cr", "16d", 0.5, 0.5, 0.5], ["S", "32e", 0.2658, 0.2658, 0.2658]], "relaxed_in": "r²SCAN", "starting_structure": "a calculated one from the Materials Project"}, "values": {"paramagnet's_state_by_DMFT_(insulator_semimetal_bad_metal_damped_metal_or_Fermi_liquid)": "insulator", "paramagnet's_gap_by_DMFT_in_eV": 1.5, "magnetic_ions'_share_of_the_states_at_the_poorer_edge_of_the_gap_by_DMFT_taken_as_0_if_there_is_no_gap_or_a_wide_band_sets_it_in_%": 53, "mass_enhancement_by_DMFT": null, "electronic_heat_capacity_coefficient_γ_by_DMFT_per_formula_unit_in_mJ/(mol_K²)": null, "paramagnet's_largest_lasting_local_moment_along_one_axis_by_DMFT_in_μB": 3.1, "largest_instantaneous_local_moment_along_one_axis_by_DMFT_in_μB": 3.28}, "notes_on_the_results": {"notes": ["The paramagnet is an insulator, with a gap of 1.5 eV, where the bands have none. In their nearest 0.5 eV, the main bodies of states are 53% Cr d on the filled side and 76% Cr d on the empty one. They begin 0.3 eV further apart than the gap's edges, so the few states that set it may be of another kind.", "Cr's d shell holds 4.51 electrons with its share of the bonds (4.76 in the bands), and that number fluctuates by ±0.83. Electrons in each orbital, lowest level first: t₂g 1.05; t₂g 1.04 × 2; eg 0.69 × 2.", "Cr's moment is 3.28 μB at any instant, as a root mean square along one axis, and 3.07 μB of that lasts rather than being screened. Its d states peak at about −1.3 and +1.6 eV from the middle of the gap. Peaks that lie over 1 eV away are rough, and may merge. A broad band may give none, though it holds many states. The gap is found from a self-energy that is continued from imaginary frequencies, so gaps that differ by under about 0.4 eV may differ only by noise."], "on_the_method": {"caveats": ["In their nearest 0.5 eV, the main bodies of states are 53% Cr d on the filled side and 76% Cr d on the empty one. They begin 0.3 eV further apart than the gap's edges, so the few states that set it may be of another kind."]}}, "run_times": {"this_calculation": ["Quantum ESPRESSO, DFPT@PBEsol linear-response Hubbard U with its ground state (14 atoms, 1 perturbed atom, coarse k- and q-meshes): 2.0 min on 16 vCPUs (Intel Xeon)."]}}